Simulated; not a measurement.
{"formula": "Cs4Mn3InCl12", "space_group": "Im-3m", "property": "effective masses", "method": {"name": "r²SCAN+U+rVV10 without spin–orbit coupling or phonons, as the bare bands' conductivity masses, averaged over each edge's carriers at 300 K", "program": "The DFT code and BoltzTraP2 26.3.1", "known_error": "We have no test on magnets, whose masses depend strongly on the functional and the U."}, "notes": ["The distance to the next band is the least at one k-point, among the states within 0.1 eV of the edge.", "Spin–orbit coupling on its heavy atoms can change the masses markedly.", "The moments are held in their order, which a real crystal may have lost at 300 K. Another order, even of nearly the same energy, can halve or double a heavy mass.", "The calculated cell is nearly 8 copies of a smaller one. That folds the bands, so the next band can be the same one, brought from another wavevector.", "These masses can depend strongly on the U, and with the same U two codes differed by a quarter in one of our tests. Real carriers in such a crystal may hop as small polarons, which are left out.", "The remaining notes are on the crystal's structure and ground state.", "In our tests on five chlorides and bromides, the gap in r²SCAN with a U was up to 1.5 eV too narrow.", "r²SCAN+U+rVV10 can choose the wrong magnetic order, or give one to a crystal that really has none."], "caution": "Some of these results are doubtful; see the notes after them.", "values": {"electron_mass_mₑ": 2.9, "electron_density_of_states_mass_mₑ": 2.5, "effective_density_of_conduction_states_at_300_K_per_cm3": 1e+20, "distance_to_the_next_conduction_band_of_its_spin_eV": 2.01, "hole_mass_mₑ": 0.88, "hole_density_of_states_mass_mₑ": 0.8, "effective_density_of_valence_states_at_300_K_per_cm3": 1.8e+19, "distance_to_the_next_valence_band_of_its_spin_eV": 2.18}, "structure": {"cell": {"a": 10.322}, "sites": [["Cs", "8c", 0.25, 0.25, 0.25], ["Mn", "6b", 0, 0.5, 0.5], ["In", "2a", 0, 0, 0], ["Cl", "12d", 0.25, 0, 0.5], ["Cl", "12e", 0.2607, 0, 0]], "relaxed_in": "r²SCAN+U+rVV10 (U = 1.7 eV on Mn)", "starting_structure": "a calculated one from the Alexandria database"}, "ground_state": {"method": "r²SCAN+U+rVV10", "program": "dft", "energy_above_hull_meV_per_atom": 38, "magnetic_order": "antiferromagnetic"}, "notes_on_the_results": {"notes": ["The gap of these bands, 0.45 eV, is well under HSE06's, 0.94, so their edges may be other states than the real ones, or have other shapes.", "The real crystal may be a metal, without these band edges."]}, "run_times": {"this_property": ["r²SCAN+U+rVV10 single point with band energies, 5 runs (40 atoms, 108 k-points, spin-polarised): from 43 s (bands at 8 k-points) to 7.8 min (bands at 320 k-points) on 16 vCPUs (Intel Xeon), summing to 18 min.", "BoltzTraP2, band interpolation and Boltzmann transport (40 atoms, 4 bands, 64 irreducible k-points): 3 s on 4 vCPUs (AMD EPYC).", "Together these used 4.9 vCPU-hours."]}}